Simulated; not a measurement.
{"material": "amorphous Dy₀.₆Hf₀.₄O₁.₇ on SiGe₃", "family": "amorphous insulators on silicon, germanium and other cubic channels", "design": {"channel": "SiGe3", "host": "Dy", "guest": "Hf", "share": 0.4, "nitrogen": 0}, "what": "one periodic stack of amorphous Dy₀.₆Hf₀.₄O₁.₇ and SiGe₃(001), with two interfaces", "formula": "Dy26Hf17Ge64O89Si24", "method": "A stack is periodic, with two abrupt interfaces on SiGe₃(001), and has no native oxide, interlayer, hydrogen or fixed charge. The insulator has just enough extra anions to take the electrons of the faces' cut bonds. The channel is an unstrained, ordered cell of eight atoms, and not a random alloy. The insulator was melted and quenched between the faces by the learned potential PET-MAD, with every mass set to 25 u, under restraints that keep the channel whole, its back bonds free of anions, the anions apart and the film unpolarised. Then r²SCAN relaxed it for up to about eight steps at one k-point, with the channel's inner planes held, and lined up the two sides by the potentials at their atoms. The insulator's edges are medians over 6 cells of the glass alone, which PET-MAD quenched and r²SCAN relaxed. They are from PBE0 with 1/ε∞ of exact exchange, in one snapshot of PET-MAD's zero-point and 300 K vibrations. The channel's edges are HSE06's at r²SCAN's lattice, with the valence edge raised as spin–orbit coupling raises r²SCAN's. The code is our DFT code, but for the channel's lattice and spin–orbit shift and the glass's ε∞, which are VASP's.", "check_against_measurements": {"summary": "This method failed its check, against internal photoemission from one group on 12 channels and photoemission from seven groups on silicon. Between channels, a change in the insulator's conduction edge over the channel's valence edge was 0.68 eV off (root mean square), where 0.5 was allowed and predicting no change gives 0.70. A change of insulator was 0.69 eV off for electrons, against 0.64, and 0.87 for holes, against 0.92. Without silica, both were about twice as far off as predicting no change. Against internal photoemission, the conduction edges of insulators other than silica lay 0.5 eV too low on silicon, on average, and 0.5 eV too high on germanium. Barriers for holes were 0.7 eV too high on average, and Al₂O₃'s and HfO₂'s on silicon 0.9 to 2.3 eV too high. Nine of the alloy channels weren't compared, SiGe among them. The channel's gap, which the barrier for electrons subtracts, is unchecked, as are the density, the permittivity and the bonds.", "properties": {}}, "known_limit": "Where our DFT code holds a lanthanide's 4f shell in the core, it uses pslibrary's PAW files with an added f projector. That projector was set by agreement with VASP, so a repeat in VASP isn't wholly independent.", "caveats": ["The potential feels no long-range field, and it sets where the ions near the interface end up, and so the interface's dipole. Melting eight pairs again in r²SCAN moved their mean barriers by up to 0.7 eV, and the standard errors leave that out.", "A stack has a gap if r²SCAN gives it over 0.3 eV at its one k-point. The others are averaged in, and the mean is unsound if they are the majority.", "The learned potential treated Dy as Y. DFT has Dy with its 4f shell in the core, so the edges leave out any 4f levels.", "By our own rule, a cell is partly crystallised if its cations' strongest Bragg peak is over half a perfect crystal's. Glassy ones have 0.15 to 0.4 of it, and some lie between.", "The hybrid's gaps of these glasses can miss those of real films by about 2 eV either way. Silica's is 9.9 eV against a measured 8.9 (Afanas'ev and Stesmans, 2000)."], "this_stack": {"electron_barrier_ev": 2.877, "hole_barrier_ev": 2.368, "r2scan_gap_at_one_k_point_ev": 0.083}, "mean_of_all_stacks": {"electron_barrier_ev": 2.362, "hole_barrier_ev": 2.882, "percent_with_a_gap": 70.0}, "partly_crystallised": false, "strongest_bragg_peak_of_the_cations": 0.293, "mean_atom_of_the_channel_faces": {"bonds_to_insulator_anions": 2.0, "bonds_to_insulator_cations": 0.0, "bonds_along_the_face": 0.0, "share_with_under_four_bonds": 0.062}, "largest_force_left_ev_angstrom": 0.082, "quench_ps": 14.1, "structure_from_learned_potential": {"lattice_angstrom": [[11.229, 0.0, 0.0], [0.0, 11.229, 0.0], [0.0, 0.0, 31.345]], "sites_fractional": [["Ge", 0.9779, 0.9927, 0.4453], ["Ge", 0.2703, 0.2797, 0.4484], ["Ge", 0.022, 0.5191, 0.4365], ["Ge", 0.2288, 0.7363, 0.4421], ["Ge", 0.5208, 0.018, 0.4563], ["Ge", 0.7431, 0.2252, 0.4512], ["Ge", 0.4959, 0.4872, 0.4507], ["Ge", 0.7631, 0.7827, 0.4488], ["Ge", 0.3781, 0.1255, 0.4074], ["Ge", 0.3763, 0.619, 0.4033], ["Ge", 0.869, 0.1234, 0.3989], ["Ge", 0.8637, 0.6302, 0.4028], ["Si", 0.1373, 0.3779, 0.398], ["Si", 0.1201, 0.8807, 0.4019], ["Si", 0.6307, 0.3709, 0.4067], ["Si", 0.6205, 0.884, 0.4042], ["Si", 0.2511, 0.0021, 0.3609], ["Si", 0.2555, 0.5018, 0.3565], ["Si", 0.7438, 0.9981, 0.3576], ["Si", 0.7455, 0.4958, 0.3603], ["Ge", 0.0021, 0.2519, 0.3585], ["Ge", 0.9982, 0.7527, 0.3584], ["Ge", 0.5027, 0.2512, 0.3606], ["Ge", 0.5006, 0.7522, 0.3605], ["Ge", 0.1264, 0.1236, 0.3135], ["Ge", 0.3736, 0.3764, 0.3135], ["Ge", 0.1264, 0.6236, 0.3135], ["Ge", 0.3736, 0.8764, 0.3135], ["Ge", 0.6264, 0.1236, 0.3135], ["Ge", 0.8736, 0.3764, 0.3135], ["Ge", 0.6264, 0.6236, 0.3135], ["Ge", 0.8736, 0.8764, 0.3135], ["Ge", 0.0014, 0.9986, 0.2677], ["Ge", 0.2486, 0.2514, 0.2677], ["Ge", 0.0014, 0.4986, 0.2677], ["Ge", 0.2486, 0.7514, 0.2677], ["Ge", 0.5014, 0.9986, 0.2677], ["Ge", 0.7486, 0.2514, 0.2677], ["Ge", 0.5014, 0.4986, 0.2677], ["Ge", 0.7486, 0.7514, 0.2677], ["Ge", 0.3736, 0.1236, 0.2229], ["Ge", 0.3736, 0.6236, 0.2229], ["Ge", 0.8736, 0.1236, 0.2229], ["Ge", 0.8736, 0.6236, 0.2229], ["Si", 0.1264, 0.3764, 0.2229], ["Si", 0.1264, 0.8764, 0.2229], ["Si", 0.6264, 0.3764, 0.2229], ["Si", 0.6264, 0.8764, 0.2229], ["Si", 0.2486, 0.9986, 0.1791], ["Si", 0.2486, 0.4986, 0.1791], ["Si", 0.7486, 0.9986, 0.1791], ["Si", 0.7486, 0.4986, 0.1791], ["Ge", 0.0014, 0.2514, 0.1791], ["Ge", 0.0014, 0.7514, 0.1791], ["Ge", 0.5014, 0.2514, 0.1791], ["Ge", 0.5014, 0.7514, 0.1791], ["Ge", 0.1264, 0.1236, 0.1343], ["Ge", 0.3736, 0.3764, 0.1343], ["Ge", 0.1264, 0.6236, 0.1343], ["Ge", 0.3736, 0.8764, 0.1343], ["Ge", 0.6264, 0.1236, 0.1343], ["Ge", 0.8736, 0.3764, 0.1343], ["Ge", 0.6264, 0.6236, 0.1343], ["Ge", 0.8736, 0.8764, 0.1343], ["Ge", 0.0004, 0.0033, 0.0877], ["Ge", 0.2456, 0.2521, 0.0871], ["Ge", 0.0005, 0.5058, 0.0865], ["Ge", 0.2449, 0.7554, 0.0867], ["Ge", 0.4927, 0.0019, 0.0854], ["Ge", 0.7498, 0.2503, 0.0887], ["Ge", 0.4947, 0.5066, 0.0891], ["Ge", 0.7501, 0.7517, 0.0905], ["Ge", 0.3463, 0.1141, 0.0375], ["Ge", 0.377, 0.6333, 0.0402], ["Ge", 0.8712, 0.1275, 0.0409], ["Ge", 0.872, 0.6352, 0.0415], ["Si", 0.1355, 0.3897, 0.0424], ["Si", 0.1409, 0.9011, 0.0439], ["Si", 0.6298, 0.3863, 0.0491], ["Si", 0.6272, 0.8724, 0.0468], ["Si", 0.2494, 0.0663, 0.9649], ["Si", 0.2785, 0.4866, 0.995], ["Si", 0.7593, 0.9745, 0.0013], ["Si", 0.76, 0.4865, 0.0018], ["Ge", 0.9873, 0.2865, 0.9999], ["Ge", 0.991, 0.7936, 0.0033], ["Ge", 0.489, 0.2695, 0.0088], ["Ge", 0.568, 0.699, 0.0066], ["Dy", 0.8514, 0.4036, 0.9096], ["O", 0.8662, 0.8951, 0.4694], ["Dy", 0.0081, 0.2482, 0.802], ["O", 0.7059, 0.4995, 0.9548], ["Dy", 0.7081, 0.7231, 0.7821], ["O", 0.2351, 0.5277, 0.9492], ["O", 0.6977, 0.071, 0.8559], ["O", 0.2723, 0.3594, 0.6984], ["O", 0.5439, 0.5288, 0.502], ["O", 0.4716, 0.9906, 0.5087], ["O", 0.4406, 0.6936, 0.5623], ["Dy", 0.5688, 0.2486, 0.7389], ["O", 0.2963, 0.8205, 0.6149], ["Dy", 0.0128, 0.261, 0.5148], ["O", 0.4429, 0.483, 0.6169], ["O", 0.0125, 0.0892, 0.4858], ["O", 0.0605, 0.6265, 0.7409], ["O", 0.108, 0.0493, 0.9575], ["Hf", 0.2735, 0.9952, 0.6268], ["O", 0.85, 0.5995, 0.7983], ["O", 0.6008, 0.7416, 0.847], ["Hf", 0.3124, 0.8149, 0.5451], ["O", 0.785, 0.9792, 0.6553], ["O", 0.2691, 0.3074, 0.5884], ["Hf", 0.4393, 0.8663, 0.9227], ["O", 0.9867, 0.9411, 0.7193], ["Dy", 0.9594, 0.7556, 0.7025], ["O", 0.6792, 0.0197, 0.9621], ["O", 0.8631, 0.7323, 0.6403], ["O", 0.0346, 0.4039, 0.6587], ["O", 0.9972, 0.1298, 0.8604], ["O", 0.6243, 0.5337, 0.7858], ["O", 0.5084, 0.2385, 0.8757], ["O", 0.5445, 0.418, 0.6983], ["O", 0.0904, 0.6514, 0.8612], ["O", 0.5511, 0.9055, 0.6712], ["O", 0.6706, 0.8306, 0.5861], ["O", 0.2159, 0.2354, 0.4986], ["O", 0.3841, 0.3804, 0.4662], ["Dy", 0.3956, 0.4453, 0.5486], ["O", 0.2056, 0.1616, 0.6489], ["O", 0.416, 0.3879, 0.7721], ["O", 0.0742, 0.9661, 0.6338], ["O", 0.0149, 0.2714, 0.9435], ["Hf", 0.4433, 0.7617, 0.8199], ["O", 0.2988, 0.378, 0.8691], ["O", 0.9456, 0.646, 0.5617], ["O", 0.9264, 0.9218, 0.8889], ["O", 0.0426, 0.7418, 0.9536], ["Hf", 0.3938, 0.3211, 0.9167], ["O", 0.6461, 0.298, 0.8005], ["O", 0.4042, 0.9278, 0.8038], ["O", 0.0397, 0.421, 0.5711], ["Dy", 0.9174, 0.5382, 0.6184], ["O", 0.6992, 0.449, 0.8668], ["O", 0.6063, 0.0402, 0.7612], ["O", 0.8745, 0.3987, 0.9884], ["O", 0.1075, 0.6393, 0.4629], ["Dy", 0.6377, 0.613, 0.9021], ["O", 0.8135, 0.8814, 0.7978], ["O", 0.7454, 0.1091, 0.5826], ["Hf", 0.2729, 0.2885, 0.7561], ["O", 0.8915, 0.3678, 0.7622], ["Hf", 0.7689, 0.4342, 0.8059], ["Dy", 0.6775, 0.2893, 0.5577], ["Dy", 0.7463, 0.944, 0.5373], ["Dy", 0.0333, 0.5462, 0.8029], ["O", 0.9986, 0.1874, 0.58], ["O", 0.8066, 0.1954, 0.9189], ["O", 0.7273, 0.1839, 0.7004], ["Dy", 0.1633, 0.5339, 0.6933], ["O", 0.3594, 0.7627, 0.8822], ["O", 0.5969, 0.2873, 0.6239], ["Hf", 0.1035, 0.0591, 0.6982], ["Hf", 0.6357, 0.1325, 0.9142], ["O", 0.3117, 0.8069, 0.4811], ["O", 0.2515, 0.9831, 0.5602], ["O", 0.8799, 0.1108, 0.784], ["O", 0.5494, 0.7487, 0.9499], ["O", 0.7905, 0.4578, 0.6646], ["O", 0.4714, 0.4967, 0.9008], ["O", 0.5125, 0.7482, 0.7599], ["Dy", 0.5038, 0.4142, 0.8333], ["Dy", 0.6313, 0.6552, 0.5519], ["O", 0.3812, 0.3814, 0.985], ["O", 0.7645, 0.7928, 0.7164], ["Hf", 0.6218, 0.4614, 0.6427], ["Dy", 0.362, 0.1397, 0.5414], ["Dy", 0.4419, 0.9687, 0.7301], ["O", 0.3349, 0.6212, 0.6944], ["O", 0.9111, 0.9295, 0.5703], ["Dy", 0.3899, 0.2837, 0.6465], ["O", 0.3177, 0.9408, 0.9586], ["O", 0.6062, 0.6499, 0.645], ["Dy", 0.4614, 0.5569, 0.7423], ["O", 0.4993, 0.2758, 0.5384], ["O", 0.1597, 0.7319, 0.5472], ["Hf", 0.9098, 0.0558, 0.6148], ["O", 0.975, 0.165, 0.6658], ["O", 0.5464, 0.2435, 0.9564], ["O", 0.1293, 0.1679, 0.7483], ["O", 0.1489, 0.387, 0.7863], ["Dy", 0.8747, 0.3122, 0.697], ["O", 0.6545, 0.1025, 0.473], ["O", 0.242, 0.5152, 0.5258], ["O", 0.9946, 0.4493, 0.4861], ["Hf", 0.8502, 0.0107, 0.8354], ["Dy", 0.4134, 0.6783, 0.6356], ["Hf", 0.7, 0.8072, 0.6518], ["O", 0.2995, 0.1769, 0.938], ["Dy", 0.513, 0.08, 0.8231], ["Hf", 0.0803, 0.5646, 0.5297], ["O", 0.6996, 0.7654, 0.4998], ["Dy", 0.2789, 0.5728, 0.8813], ["O", 0.8735, 0.8966, 0.9843], ["O", 0.4698, 0.1473, 0.6901], ["O", 0.8437, 0.6329, 0.902], ["Hf", 0.1057, 0.2879, 0.6165], ["Hf", 0.9707, 0.1067, 0.9201], ["O", 0.3935, 0.1596, 0.7733], ["Dy", 0.7886, 0.0034, 0.7331], ["O", 0.263, 0.9693, 0.6934], ["O", 0.4182, 0.0936, 0.6084], ["O", 0.3712, 0.5979, 0.8156], ["O", 0.8077, 0.2728, 0.4999], ["Dy", 0.6112, 0.091, 0.6443], ["O", 0.9287, 0.3963, 0.8448], ["O", 0.0727, 0.6549, 0.6491], ["O", 0.705, 0.4829, 0.5806], ["Dy", 0.036, 0.7939, 0.5965], ["O", 0.5092, 0.0023, 0.8951], ["Hf", 0.9727, 0.7432, 0.897]]}, "structure_after_r2scan": {"lattice_angstrom": [[11.229, 0.0, 0.0], [0.0, 11.229, 0.0], [0.0, 0.0, 31.345]], "sites_fractional": [["Ge", 0.9781, 0.9873, 0.4455], ["Ge", 0.268, 0.2756, 0.4476], ["Ge", 0.0224, 0.5148, 0.4369], ["Ge", 0.2291, 0.7299, 0.4425], ["Ge", 0.522, 0.0183, 0.4544], ["Ge", 0.7443, 0.2234, 0.4499], ["Ge", 0.4921, 0.4801, 0.4491], ["Ge", 0.7627, 0.7774, 0.4474], ["Ge", 0.3768, 0.1239, 0.4066], ["Ge", 0.3757, 0.6162, 0.403], ["Ge", 0.8718, 0.1204, 0.3989], ["Ge", 0.8658, 0.6262, 0.4031], ["Si", 0.1367, 0.3768, 0.3978], ["Si", 0.1223, 0.8767, 0.4031], ["Si", 0.6312, 0.3694, 0.4061], ["Si", 0.6216, 0.8816, 0.4039], ["Si", 0.25, 0.9998, 0.3604], ["Si", 0.255, 0.5006, 0.3559], ["Si", 0.7441, 0.9978, 0.3572], ["Si", 0.7459, 0.4957, 0.3596], ["Ge", 0.0019, 0.2511, 0.3578], ["Ge", 0.9988, 0.7519, 0.3586], ["Ge", 0.5021, 0.2502, 0.36], ["Ge", 0.5002, 0.7512, 0.3598], ["Ge", 0.1264, 0.1236, 0.3135], ["Ge", 0.3736, 0.3764, 0.3135], ["Ge", 0.1264, 0.6236, 0.3135], ["Ge", 0.3736, 0.8764, 0.3135], ["Ge", 0.6264, 0.1236, 0.3135], ["Ge", 0.8736, 0.3764, 0.3135], ["Ge", 0.6264, 0.6236, 0.3135], ["Ge", 0.8736, 0.8764, 0.3135], ["Ge", 0.0014, 0.9986, 0.2677], ["Ge", 0.2486, 0.2514, 0.2677], ["Ge", 0.0014, 0.4986, 0.2677], ["Ge", 0.2486, 0.7514, 0.2677], ["Ge", 0.5014, 0.9986, 0.2677], ["Ge", 0.7486, 0.2514, 0.2677], ["Ge", 0.5014, 0.4986, 0.2677], ["Ge", 0.7486, 0.7514, 0.2677], ["Ge", 0.3736, 0.1236, 0.2229], ["Ge", 0.3736, 0.6236, 0.2229], ["Ge", 0.8736, 0.1236, 0.2229], ["Ge", 0.8736, 0.6236, 0.2229], ["Si", 0.1264, 0.3764, 0.2229], ["Si", 0.1264, 0.8764, 0.2229], ["Si", 0.6264, 0.3764, 0.2229], ["Si", 0.6264, 0.8764, 0.2229], ["Si", 0.2486, 0.9986, 0.1791], ["Si", 0.2486, 0.4986, 0.1791], ["Si", 0.7486, 0.9986, 0.1791], ["Si", 0.7486, 0.4986, 0.1791], ["Ge", 0.0014, 0.2514, 0.1791], ["Ge", 0.0014, 0.7514, 0.1791], ["Ge", 0.5014, 0.2514, 0.1791], ["Ge", 0.5014, 0.7514, 0.1791], ["Ge", 0.1264, 0.1236, 0.1343], ["Ge", 0.3736, 0.3764, 0.1343], ["Ge", 0.1264, 0.6236, 0.1343], ["Ge", 0.3736, 0.8764, 0.1343], ["Ge", 0.6264, 0.1236, 0.1343], ["Ge", 0.8736, 0.3764, 0.1343], ["Ge", 0.6264, 0.6236, 0.1343], ["Ge", 0.8736, 0.8764, 0.1343], ["Ge", 0.9992, 0.0051, 0.0877], ["Ge", 0.2471, 0.2504, 0.0871], ["Ge", 0.001, 0.505, 0.0863], ["Ge", 0.2501, 0.7511, 0.0866], ["Ge", 0.4929, 0.0012, 0.0861], ["Ge", 0.7509, 0.2485, 0.0891], ["Ge", 0.497, 0.5033, 0.0892], ["Ge", 0.7508, 0.7515, 0.0906], ["Ge", 0.3501, 0.1125, 0.0377], ["Ge", 0.3773, 0.6254, 0.0391], ["Ge", 0.8691, 0.1253, 0.0397], ["Ge", 0.8706, 0.6329, 0.0412], ["Si", 0.1355, 0.3862, 0.0421], ["Si", 0.1325, 0.8887, 0.0454], ["Si", 0.6305, 0.3812, 0.0489], ["Si", 0.6275, 0.8727, 0.0472], ["Si", 0.2525, 0.0599, 0.9655], ["Si", 0.2808, 0.4772, 0.995], ["Si", 0.7591, 0.9707, 0.0009], ["Si", 0.7612, 0.4809, 0.0019], ["Ge", 0.9886, 0.2815, 1.0], ["Ge", 0.9884, 0.7879, 0.002], ["Ge", 0.4927, 0.2627, 0.0091], ["Ge", 0.5656, 0.7004, 0.0073], ["Dy", 0.854, 0.3941, 0.9093], ["O", 0.8656, 0.8882, 0.4682], ["Dy", 0.0125, 0.2352, 0.8013], ["O", 0.7061, 0.4943, 0.9551], ["Dy", 0.7128, 0.7096, 0.7817], ["O", 0.24, 0.5178, 0.9487], ["O", 0.7028, 0.0607, 0.8559], ["O", 0.2791, 0.3428, 0.6976], ["O", 0.5414, 0.5237, 0.4998], ["O", 0.4699, 0.9897, 0.5059], ["O", 0.4425, 0.6744, 0.563], ["Dy", 0.5723, 0.2348, 0.7382], ["O", 0.3018, 0.806, 0.6155], ["Dy", 0.0123, 0.2524, 0.5154], ["O", 0.4418, 0.4676, 0.6186], ["O", 0.0057, 0.0776, 0.4884], ["O", 0.0643, 0.6131, 0.742], ["O", 0.1107, 0.0418, 0.9587], ["Hf", 0.2789, 0.9816, 0.6264], ["O", 0.8535, 0.5839, 0.7974], ["O", 0.6062, 0.7304, 0.846], ["Hf", 0.3143, 0.7986, 0.5466], ["O", 0.79, 0.9638, 0.655], ["O", 0.2725, 0.2932, 0.5869], ["Hf", 0.4432, 0.8586, 0.9227], ["O", 0.9917, 0.927, 0.7195], ["Dy", 0.9646, 0.7417, 0.7038], ["O", 0.676, 0.0093, 0.9615], ["O", 0.87, 0.7168, 0.6413], ["O", 0.041, 0.3882, 0.6596], ["O", 0.9978, 0.1217, 0.861], ["O", 0.6276, 0.5194, 0.7866], ["O", 0.5113, 0.2296, 0.8758], ["O", 0.5525, 0.4036, 0.6983], ["O", 0.0959, 0.6409, 0.8613], ["O", 0.5562, 0.8902, 0.6708], ["O", 0.6766, 0.8144, 0.5855], ["O", 0.2123, 0.225, 0.4968], ["O", 0.3829, 0.3732, 0.4656], ["Dy", 0.4022, 0.4387, 0.5492], ["O", 0.2099, 0.1471, 0.6479], ["O", 0.4193, 0.3741, 0.7717], ["O", 0.0785, 0.9519, 0.6341], ["O", 0.0149, 0.2626, 0.9438], ["Hf", 0.4492, 0.7501, 0.8187], ["O", 0.3041, 0.3701, 0.8688], ["O", 0.9484, 0.6313, 0.5629], ["O", 0.9306, 0.9107, 0.8885], ["O", 0.0431, 0.735, 0.953], ["Hf", 0.3979, 0.3142, 0.9167], ["O", 0.6475, 0.2836, 0.8007], ["O", 0.4102, 0.9159, 0.8029], ["O", 0.0431, 0.4076, 0.5714], ["Dy", 0.9292, 0.5248, 0.6205], ["O", 0.702, 0.4362, 0.8673], ["O", 0.6118, 0.0274, 0.7611], ["O", 0.8769, 0.3953, 0.9887], ["O", 0.108, 0.6337, 0.4635], ["Dy", 0.6409, 0.6029, 0.901], ["O", 0.8172, 0.8683, 0.798], ["O", 0.7508, 0.0944, 0.5818], ["Hf", 0.2769, 0.2741, 0.7551], ["O", 0.8921, 0.3508, 0.7621], ["Hf", 0.7719, 0.419, 0.8061], ["Dy", 0.6759, 0.2734, 0.5565], ["Dy", 0.7546, 0.9289, 0.5375], ["Dy", 0.0373, 0.533, 0.8038], ["O", 0.0038, 0.1737, 0.5799], ["O", 0.8079, 0.1862, 0.9197], ["O", 0.7302, 0.1682, 0.6994], ["Dy", 0.1676, 0.517, 0.6957], ["O", 0.3662, 0.7546, 0.8819], ["O", 0.5983, 0.2707, 0.6231], ["Hf", 0.108, 0.0445, 0.698], ["Hf", 0.6373, 0.124, 0.9132], ["O", 0.3125, 0.7933, 0.4828], ["O", 0.2562, 0.9681, 0.5604], ["O", 0.8855, 0.0969, 0.7833], ["O", 0.5545, 0.7397, 0.9501], ["O", 0.7948, 0.4361, 0.6611], ["O", 0.4756, 0.4883, 0.9012], ["O", 0.5186, 0.7334, 0.7593], ["Dy", 0.5066, 0.4028, 0.833], ["Dy", 0.6331, 0.6423, 0.5501], ["O", 0.3846, 0.3738, 0.9857], ["O", 0.7699, 0.7798, 0.7164], ["Hf", 0.6241, 0.4458, 0.6414], ["Dy", 0.3588, 0.1307, 0.5404], ["Dy", 0.4461, 0.9567, 0.7296], ["O", 0.3378, 0.6057, 0.6953], ["O", 0.9168, 0.913, 0.5708], ["Dy", 0.3944, 0.2674, 0.6449], ["O", 0.3223, 0.9347, 0.9585], ["O", 0.6107, 0.6341, 0.6461], ["Dy", 0.4679, 0.5415, 0.7419], ["O", 0.4977, 0.2661, 0.5376], ["O", 0.1623, 0.7169, 0.5488], ["Hf", 0.915, 0.0415, 0.6146], ["O", 0.9782, 0.1493, 0.6656], ["O", 0.5485, 0.2347, 0.9567], ["O", 0.1327, 0.1542, 0.7481], ["O", 0.1515, 0.3766, 0.7833], ["Dy", 0.878, 0.2954, 0.6967], ["O", 0.6535, 0.1035, 0.471], ["O", 0.2441, 0.5003, 0.5259], ["O", 0.9969, 0.4403, 0.4858], ["Hf", 0.8542, 0.9991, 0.835], ["Dy", 0.4181, 0.6628, 0.6369], ["Hf", 0.7055, 0.7922, 0.6518], ["O", 0.3011, 0.171, 0.9386], ["Dy", 0.5183, 0.0689, 0.8221], ["Hf", 0.0834, 0.5521, 0.53], ["O", 0.7014, 0.755, 0.4985], ["Dy", 0.2849, 0.565, 0.8809], ["O", 0.8739, 0.8936, 0.9836], ["O", 0.4746, 0.1312, 0.6894], ["O", 0.8486, 0.6207, 0.9012], ["Hf", 0.1106, 0.2748, 0.6161], ["Hf", 0.9713, 0.0969, 0.9206], ["O", 0.3988, 0.1452, 0.7718], ["Dy", 0.7926, 0.9893, 0.7328], ["O", 0.2676, 0.9568, 0.6932], ["O", 0.4223, 0.0807, 0.6072], ["O", 0.3773, 0.5857, 0.8157], ["O", 0.8094, 0.2674, 0.499], ["Dy", 0.6159, 0.0755, 0.6438], ["O", 0.9322, 0.3837, 0.8446], ["O", 0.0786, 0.6372, 0.6505], ["O", 0.6896, 0.4658, 0.5776], ["Dy", 0.0398, 0.7788, 0.5982], ["O", 0.5119, 0.9919, 0.8938], ["Hf", 0.9762, 0.7327, 0.8959]]}, "definitions": "The barrier for holes is the channel's valence edge less the insulator's, and that for electrons is the insulator's conduction edge less the channel's. By our own rule, the glass's valence edge passes over one filled level for every 20 anions, which in oxides usually puts it 0.2 to 0.7 eV under the highest, and with nitrogen can put it further. Its conduction edge passes over up to as many empty levels that are spread over fewer than ten atoms.", "run_times": ["r²SCAN and HSE06 on the channel's crystal in our DFT code (8 atoms): 227 s on 16 vCPUs (AMD EPYC).", "melt, quench and vibrations of the glass with PET-MAD, 6 runs (100 atoms): 856 to 1,541 s each on 4 vCPUs (AMD EPYC, Intel Xeon).", "r²SCAN relaxation of the glass in our DFT code, 6 runs (100 atoms): 119 to 404 s each on 16 vCPUs (AMD EPYC, Intel Xeon).", "levels of the glass in our DFT code, once with HSE06 and twice with dielectric-dependent PBE0, 6 runs (100 atoms): 365 to 754 s each on 16 vCPUs (AMD EPYC).", "melt and quench of the insulator on the channel with PET-MAD, 10 runs (220 atoms): 492 to 1,207 s each on 16 vCPUs (AMD EPYC, Intel Xeon).", "r²SCAN relaxation of the stack in our DFT code, 10 runs (220 atoms): 220 to 451 s each on 16 vCPUs (AMD EPYC)."]}